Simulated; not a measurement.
{"formula": "CuRh3O6", "space_group": "Cmmm", "property": "relaxed structure and formation energy", "method": {"name": "r²SCAN+U (U = 3 eV on Cu)", "program": "dft", "known_error": "On oxides, oxysalts and halides of mono- and divalent Cu in our tests, each left out of the fit of its elements' energies, it missed measured formation enthalpies by 0.02 eV per atom on average. Its competing phases and elements may have used any of our builds. Put on one zero, their energies agreed within 0.13 meV per atom in nine of ten, but about one magnetic run in fifty ended in another state."}, "notes": ["A learned potential took the relaxation's first steps, and DFT finished it. No distortion of lower symmetry was looked for, except any that an order of spins or orbitals brings, so the crystal may be unstable against one.", "The hull is built from a list of measured and predicted phases of these elements, in the same method. Most of those were relaxed by a learned potential and then loosely by DFT, which in a few left the potential's cell as it was.", "The energies of the metals with a U, and of O₂, F₂ and Cl₂, each have a shift that is fitted to measured formation enthalpies.", "The states at the Fermi level are averaged over about 0.1 eV.", "A label such as Rh1 counts that element's sites, in the structure's order.", "The formation energy is relative to Cu's fitted energy, fcc Rh and O₂'s fitted energy.", "Our list of phases has no other structure of this formula, so none was compared.", "r²SCAN+U can choose the wrong magnetic order, or give one to a crystal that really has none."], "caution": "Some of these results are doubtful; see the notes after them.", "structure": {"cell": {"a": 7.229, "b": 9.929, "c": 3.031}, "sites": [["Cu", "2a", 0, 0, 0], ["Rh", "2b", 0.5, 0, 0], ["Rh", "4f", 0.25, 0.25, 0.5], ["O", "4j", 0, 0.1409, 0.5], ["O", "8p", 0.1823, 0.3633, 0]], "relaxed_in": "r²SCAN+U (U = 3 eV on Cu)", "before_relaxation": {"source": "a calculated one from the Open Quantum Materials Database", "space_group": "Cmmm", "cell": {"a": 7.233, "b": 9.998, "c": 3.057}, "sites": [["Cu", "2a", 0, 0, 0], ["Rh", "2b", 0.5, 0, 0], ["Rh", "4f", 0.25, 0.25, 0.5], ["O", "4j", 0, 0.1401, 0.5], ["O", "8p", 0.1854, 0.3645, 0]]}}, "values": {"formation_energy_eV_per_atom": -0.914, "energy_above_hull_meV_per_atom": 71, "band_gap_eV": 0.0, "states_at_fermi_level_per_eV_per_atom": 0.43, "unenhanced_sommerfeld_coefficient_mJ_per_K2_per_mol_of_atoms": 1.01, "density_g_per_cm3": 7.15, "volume_Å3_per_atom": 10.88, "magnetic_order": "antiferromagnetic", "kind_of_order_is_decided_in_this_method": false, "net_moment_μB_per_formula_unit": 0.0, "dimensions_of_bonding": 3, "is_polar": false, "nearest_neighbours_Å": {"Rh–O": 1.89, "Cu–O": 2.06}, "neighbours": {"Cu": "8 O (4 at 2.06 and 4 at 2.67 Å)", "Rh1": "4 O at 1.89 Å and 2 Rh at 3.03 Å [RhO₄ square]", "Rh2": "6 O (4 at 1.95 and 2 at 2.11 Å) [RhO₆ octahedron, angles 78 to 102°]", "O1": "2 Cu at 2.06 Å and 2 Rh at 2.11 Å", "O2": "3 Rh (1 at 1.89 and 2 at 1.95 Å) and 1 Cu at 2.67 Å"}, "shortest_distances_of_other_pairs_Å": {"Cu–Cu": 3.03, "Cu–Rh": 3.42}, "lowest_mixture_of_other_formulas": [{"formula": "RhO2", "space_group": "P4_2/mnm", "share_of_atoms": 0.6, "formation_energy_eV_per_atom": -1.055, "structure_is_from": "the Materials Project"}, {"formula": "CuRhO2", "space_group": "R-3m", "share_of_atoms": 0.4, "formation_energy_eV_per_atom": -0.882, "structure_is_from": "the Materials Project"}], "energy_above_that_mixture_meV_per_atom": 71}, "notes_on_the_results": {"notes": ["Through its 8 O, Cu shares edges with 2 Cu and 10 Rh. Through its 4 O, Rh1 shares edges with 2 Cu, and corners with 8 Rh (Rh–O–Rh 126°). Through its 6 O, Rh2 shares edges with 4 Cu and 2 Rh, and corners with 6 Rh (Rh–O–Rh 118 to 126°).", "The magnetic order is undecided, since the lowest states are too close to rank with confidence.", "Occupations of the d shells' natural orbitals, out of 1 for each spin, with U = 3 eV on Cu: Cu, majority 1.00 × 3, 0.99 × 2 and minority 1.00 × 3, 0.98, 0.40.", "The electrons with a U may settle in several states, and this is the lowest that a search found in this cell.", "The crystal comes out as a metal with its U, which suits insulators: a U favours moments, and an order of charges or orbitals that would open a gap can be missed."]}, "run_times": {"relaxation_and_ground_state": ["The learned potential PET-MAD, first guess at the structure, which DFT may not use (10 atoms): 15 s on 4 vCPUs (AMD EPYC).", "r²SCAN+U single point, 22 runs: from 9 s (10 atoms, 168 k-points, light settings) to 43 s (10 atoms, 168 k-points, spin-polarised, light settings) on 4 vCPUs (AMD EPYC), summing to 7.5 min.", "r²SCAN+U single point, 8 runs (spin-polarised): from 6 s (20 atoms, 96 k-points, light settings) to 19 s (20 atoms, 384 k-points) on 16 vCPUs (AMD EPYC), summing to 97 s.", "r²SCAN+U search for the lowest filling of the orbitals, 2 runs (spin-polarised, light settings): 22 s (20 atoms, 16 k-points) and 23 s (10 atoms, 45 k-points) on 4 vCPUs (AMD EPYC).", "r²SCAN+U relaxation (10 atoms, 360 k-points, spin-polarised, 6 steps): 15 s on 16 vCPUs (AMD EPYC).", "r²SCAN+U single point with band energies (20 atoms, 384 k-points, bands at 188 k-points, spin-polarised): 28 s on 16 vCPUs (AMD EPYC).", "Together these used 71 vCPU-minutes."]}}